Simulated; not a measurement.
{"film": "Mo", "face": "Mo(110)", "precursor": "Mo(CH2CHCH2)4", "co_reactants": ["O2", "CH3OH"], "about": "A calculated cycle of thermal atomic layer deposition (ALD), in growth on one face of the film itself, so it says nothing of nucleation on another material. Its values are calculated, and use a measurement only where they say so. The precursor and the process may never have been tried, and volatility wasn't calculated. * marks an adsorbed species, (g) a gas and (s) a solid. Formulas show which atoms are joined, and no multiple bonds.", "caveat": "In rev-vdW-DF2's tests of this slab with Cl, CO and an adatom, a finer k-mesh than the energies' moved an energy of adsorption by up to 0.03 eV (1.5%), a wider cell (where the site was the same) by 0.02 eV (0.8%), and more held layers by 0.02 eV (0.9%), where the percentages are of those energies' mean size.", "series": ["Thermal ALD on Mo(110) with O2 and then CH3OH, in which the metal's precursor changes", "Thermal ALD on Mo(110) from Mo(CH2CHCH2)4, in which the co-reactant changes", "Thermal ALD from Mo(CH2CHCH2)4 and O2 and then CH3OH, in which the film or its face changes"], "conditions": "Mo(CH2CHCH2)4 at 10 Pa for 2 s, then O2 at 100 Pa for 10 s, then CH3OH at 100 Pa for 10 s, each followed by 5 s in vacuum.", "method": {"slab": "The slab was cut from the crystal at rev-vdW-DF2's lattice (a = 3.149 Å), and is 6.7 Å thick, with its lowest 50% of atoms held.", "dft": "Plane-wave PAW DFT in our DFT code. Each adsorbed fragment and each step was calculated alone on a slab about 11 to 14 Å wide. Learned potentials proposed poses and paths, and rev-vdW-DF2 gave the structures and the adsorbates' harmonic vibrations. r²SCAN+rVV10, optB88-vdW and RPBE are single points on those. optB88-vdW is close kin to rev-vdW-DF2, so their agreement shows little. RPBE has no dispersion, and can leave a molecule unbound on those structures, which acts as a false barrier to its landing, so its kinetics means little for bulky precursors.", "network": "The steps were listed by rule: the loss of each ligand, the scissions of small fragments, chosen transfers of H and of ligands, and the ways to volatile products. A step outside that list may be faster. A metal complex or silane that any of our cycles doses is taken only in the pose in which it lands, even where a step makes it on the face. Some have a form that is lower by 0.2 to about 2 eV, so such a step can be far too slow. A larger ligand breaks down only by the one or two routes that a rough search with the learned potential PET-MAD found easiest, and takes H in one order. That choice matters: for one Ru precursor, adding other cycles' carbon fragments cut the growth 7 to 600 times, and the precursor's own deposition thousands of times.", "rates": "Harmonic transition-state theory, on the adsorbates' own modes less a saddle's lowest, with those under 50 cm⁻¹ raised to that, and ideal gases with their full entropy. There's no tunnelling, and equivalent paths count once. Diffusion and a molecule's landing in its adsorbed state are assumed to have no barrier. An atom joins or leaves a solid, with no barrier, as a bare adatom. On a flat face a lone one usually lies well above the solid, so the last ligand may leave more easily at a real step or island. A metal atom can also do so with one of the face's O, as at a kink, and in a further run with one halogen. Either can give etching, which may or may not be real. Where DFT's layers of a compound film's own elements, or of Al or Zn, gather into islands, atoms also pass straight between those and the solids, which can speed etching as well as growth, though a step's values are a lone adatom's. Other atoms first have to leave theirs.", "simulation": "Our own mean-field rate equations, with 15 sites a nm² and nothing fitted to measurements, ran from the clean face for up to 100 cycles. Residues can go on building up for thousands, so even a growth that isn't marked as still changing may later fall, or stop. By-products never return, one with a metal, Si or B but no C or H leaves no faster than its vapour pressure in that functional allows (where it isn't also a reactant, and the calculated solids and 100 Pa of O2 can make it up; RPBE's is often many powers of ten above the others', and can give false etching), and the face keeps its structure. In a cycle, residues stay on top and block the face, and a solid that their chemical potentials favour is only noted. The precursor was also run by itself, on the steps that all its cycles on this face share, and once more with its metal's carbides, nitrides, oxides and phosphides free to grow and one atomic layer of the film within reach. Any carbon of its own can also become graphite, with no barrier, in a third such run, and in no other. In those three its own O, and its N except on a nitride, are crowded as its other fragments are. No other solid has a surface of its own, so the model can miss the growth of an oxide that ends a real window. The cycles ended sooner only where they repeated exactly, or were very slow to integrate. Any others are marked as still changing if their deposit varied by over 5% plus 0.005 atoms a nm² in the last 30, unless they swing. A swing's mean can depend on the time steps. Bare foreign adatoms that are under 1e-20 a site name no solid, unless the face also holds islands of them, or bare carbon chains.", "crowding": "A fragment's binding weakens as in DFT's layers of it, or of one with the same two or more atoms other than H, and steeply beyond the densest, which a small cell can make too sharp for a large ligand. Any other, and NH3, is raised by the layer's spreading pressure times its van der Waals footprint, and if it's volatile by at most its binding. Any attraction in DFT's layers is left out, unless single atoms gather into islands. A gas with a calculated vapour pressure counts as volatile above 1e-4 Pa, a sharp switch that can itself start or stop the growth. Only this cycle's own layers lend their curves, so another cycle on this face may crowd the same fragment differently. A molecule that may lie on top of the layer takes almost no room, so one that evaporates slowly can pile up past a layer. A metal complex's saddle is raised as its reactants are, and any other by the mean of its two sides. There are no hydrogen bonds between unlike species, so NH3 and H2O are hindered too much. In 5678 of our rev-vdW-DF2 calculations of a fragment or a saddle in a layer of another, made after this rule was chosen, the mean rise was 0.52 eV, and 0.80 eV by this rule, whose mean error was 0.50 eV (77% of the rises' mean size). 40% of those layers were of O, CO, Cl or F, and 75% on pure metals. A full layer can jam, since a step's products need their whole size in it, which can give a false lack of growth. Growth can be very sensitive to those sizes: making one residue 7% smaller cut one cycle's a hundredfold, and giving fragments that differ only in H their own sizes, in place of one, moved some onsets by over 200 K, in several functionals alike. The model also assumes that H crowds only H, that bare metal atoms crowd only each other, that a co-reactant's own O, N, halogen, Si, B, Al or Zn species crowd only each other (but for O beside a halide or oxide precursor), and that all the rest crowd each other. In DFT's layers those groups do crowd each other. The assumption stands in for a real layer's defects and for reactions on top of it, so the groups' amounts can add up to more than a real face holds. One further run has a single group. Where a layer was calculated in two cells, and its lone fragment binds more strongly in the wider one than in the narrower, that gain is left out, as is any smaller repulsion."}, "checks_against_measurements": ["This model missed our pass mark against published processes (70% of each outcome right, and temperatures within 50 K, better than guessing their median and 75% in order). So did an earlier version, whose cases guided its changes. It ran at its own doses, on flat faces, and is fitted to no case, but wasn't built blind to any. Growth counted, self-limited or not, at any temperature that the paper tried, unless one foreign solid stayed favoured. The figures are rev-vdW-DF2's. Its new cases are too few for a pass. Of 6 processes that grew the metal, it grew it in 3, but all of those are just old cases with one more dose. In 6 that grew an oxide or a nitride, it grew no metal, but nothing else either. For 7 precursors, its temperatures of decomposition were a mean 219 K from the published ones (42% of the absolute temperature; +162 K with its sign), or 120 K (23%; +40 K) if their carbon can become graphite, against 85 K for guessing their median. Many of the published ones are only upper bounds, and one is disputed. On the old cases, which are no test of the changes, it grew the metal in 19 of the 24 that did (RPBE in 4, and rev-vdW-DF2 in 2 if every adsorbate crowds every other), and wrongly in 3 of the 11 that didn't. It was off by 78 K (16%; +58 K) in 18 lowest reported temperatures of growth, against 47 K for guessing, and by 267 K (50%; +255 K) in 8 of decomposition, or 126 K (24%; +37 K) with graphite, against 86 K. Temperatures outside 50 to 650 °C count as those ends, and without graphite 9 of the 15 precursors didn't decompose below 650 °C. Most of the processes that grew the metal burn the ligands of Ru, Rh or Ir, and none confirms the model's growth from a chloride, or of a silicide or an aluminide.", "Against the tabulated enthalpies of 26 whole reactions of 12 precursors (halides, carbonyls and RuO₄), for each molecule of precursor, the mean absolute error was 1.57 eV (47% of the mean size) in rev-vdW-DF2, 1.59 (47%) in r²SCAN+rVV10, 1.94 (57%) in optB88-vdW and 1.76 (52%) in RPBE. Every one was too far uphill in every method, so the methods' spread doesn't show this error. VASP repeated three of them in all but RPBE, and was a further 0.05 to 0.36 eV uphill (2% to 13% of the error). In rev-vdW-DF2, 93 differences between them of over 0.3 eV (5.1 on average) were 15% off, and 95% had the right sign. So rev-vdW-DF2 missed our pass mark (0.5 eV and 15%). For 3 that burn two precursors' ligands, the mean absolute error was 5.53 eV (8.9% of the mean size) in rev-vdW-DF2, 4.46 (7.1%) in r²SCAN+rVV10, 5.67 (9.1%) in optB88-vdW and 4.88 (7.8%) in RPBE. So rev-vdW-DF2 missed our pass mark (the same).", "Against 15 barriers of small molecules on Ru, Rh, Ir and NiAl, derived from measurements (three are those of functionals that match molecular beams, one of them RPBE), the mean absolute error was 0.41 eV (46% of the mean size) in rev-vdW-DF2, 0.50 (55%) in r²SCAN+rVV10, 0.35 (39%) in optB88-vdW and 0.16 (18%) in RPBE. On average rev-vdW-DF2 put the 7 from the gas 0.56 eV (77%) too low, the 5 splittings on the surface 0.29 eV (31%) too low and the 3 recombinations 0.28 eV (22%) too high. In rev-vdW-DF2, 29 differences between them of over 0.2 eV (0.87 on average) were 58% off, and 86% had the right sign. So rev-vdW-DF2 missed our pass mark (0.2 eV and 25%, with differences under 50% off and 85% right in sign). RPBE met it. Trends between faces are barely tested. No measured case had a halogen, a precursor or a large ligand, or was on Mo or a silicide.", "Against 9 binding energies of H, O and small molecules on Ru, Rh and Ir, derived from measurements, the mean absolute error was 0.33 eV (29% of the mean size) in rev-vdW-DF2, 0.49 (43%) in r²SCAN+rVV10, 0.33 (29%) in optB88-vdW and 0.29 (25%) in RPBE. In rev-vdW-DF2, all of them were too strong. RPBE's error is mostly that of NH₃ and two alkanes, which it binds too weakly or not at all. In rev-vdW-DF2, 7 differences between them of over 0.2 eV (0.61 on average) were 25% off, and 100% had the right sign. So rev-vdW-DF2 missed our pass mark (0.2 eV and 25%, with differences under 50% off and 85% right in sign). Trends between faces are barely tested. No measured case had a halogen, a precursor or a large ligand, or was on Mo or a compound."], "this_network": {"fragments": 56, "steps": {"with a saddle": 103, "with no saddle on their lowest proposed path": 1, "with an estimated top": 8, "left out for want of a value": 2}, "layers": 11, "left_out": ["Mo(CH2CHCH2)2* + H* → Mo(CH2CHCH2)* + CH3CHCH2*", "Mo(CH2CHCH2)2* + O* → Mo(CH2CHCH2)(CH2CHCH)* + OH*"]}, "how_steps_are_given": "Each functional's list is the reaction energy and the barrier (electronic, in eV), and log10 of the rate constant per second at 200, 300 and 400 °C. All are for the bare face, and count from reactants that lie apart, so crowding changes them. A rate is the constant times each reactant's coverage, and a landing's is for one site at its dose's pressure. The bonds and the prefactor are rev-vdW-DF2's, and the prefactor goes with the electronic barrier at 300 °C. The lists of fastest steps rank only scissions, chosen transfers and desorption, and not additions or most other reverse steps, which may be faster.", "cycle": {"simulation": "rev-vdW-DF2's at 450 °C", "outcome": "self-limited growth", "its last cycle's balance for each Mo atom, to two figures, without traces but with side reactions, which an endless supply of gas can make huge": "Mo(CH2CHCH2)4(g) + 14000 CH3OH(g) + 91 O2(g) → Mo(s) + 170 CO2(g) + 0.66 HCHO(g) + 14000 CO(g) + 29000 H2(g)", "route": "One closed route along that cycle's net flows, for one unit of Mo. Others run beside it, so its net reaction needn't be the balance. On balance this route takes up no CH3OH.", "net": {"reaction": "Mo(CH2CHCH2)4(g) + 6 O2(g) → Mo(s) + 12 CO(g) + 10 H2(g)", "electronic energy, and free energy at 200, 300 and 400 °C with each gas at 1 bar, in eV": {"rev-vdW-DF2": [-9.52, -22.25, -24.41, -26.58], "r²SCAN+rVV10": [-7.8, -20.54, -22.7, -24.87], "optB88-vdW": [-10.28, -23.01, -25.17, -27.34], "RPBE": [-11.22, -23.96, -26.11, -28.28]}, "agreement": "The functionals agree on the sign at 300 °C, where they differ by up to 3.41 eV, or 14% of its mean size.", "by_other_methods": {"about": "Enthalpy at 298 K, partly from measurement. The gases and the solid's free atoms are in each method, in Gaussians, with rev-vdW-DF2's vibrations. The atoms condense by their elements' measured enthalpies of sublimation (CRC Handbook, 2000), and a compound forms from its elements in rev-vdW-DF2. It has no spin–orbit coupling, whose lowering of a heavy atom would put deposition further downhill. No rate or simulation uses it. Against the tabulated enthalpies of 12 reductions of gaseous halides and oxides by H₂, the mean absolute error was 0.46 eV (20% of the mean size) in ωB97M-V, 0.55 (23%) in ωB97M(2) and 0.35 (15%) in CCSD(T). So ωB97M-V missed our pass mark (0.5 eV and 15%). On the 26 reactions by which the slabs' methods were checked, the mean absolute error was 0.72 eV (21% of the mean size) in ωB97M-V, 0.85 (25%) in ωB97M(2) and 0.32 (9.4%) in CCSD(T). On the 3 that burn ligands, the mean absolute error was 1.68 eV (2.7% of the mean size) in ωB97M-V, 1.68 (2.7%) in ωB97M(2) and 0.32 (2.1%) in CCSD(T) (on the 1 that gave a value). No scored case had Rh or Ir.", "enthalpy_at_25_°C_eV": {"CCSD(T)": -17.27, "ωB97M-V": -16.68, "ωB97M(2)": -16.18}}}, "doses": [{"dose": "Mo(CH2CHCH2)4", "sum": "Mo(CH2CHCH2)4(g) → Mo(s) + 10 H2(g) + 4 C2* + 4 C*", "steps": [{"step": "Mo(CH2CHCH2)4(g) → Mo(CH2CHCH2)4*", "rev-vdW-DF2": [-2.42, 0.0, 3.7, 3.7, 3.6], "r²SCAN+rVV10": [-2.95, 0.0, 3.7, 3.7, 3.6], "optB88-vdW": [-2.16, 0.0, 3.7, 3.7, 3.6], "RPBE": [-0.26, 0.0, 3.7, 3.7, 3.6]}, {"step": "Mo(CH2CHCH2)4* → Mo(CH2CHCH2)3(CH2CHCH)* + H*", "rev-vdW-DF2": [-4.42, 0.53, 7.9, 8.7, 9.4], "r²SCAN+rVV10": [-4.67, 0.66, 6.5, 7.6, 8.4], "optB88-vdW": [-4.1, 0.61, 7.1, 8.1, 8.8], "RPBE": [-3.17, 0.92, 3.7, 5.3, 6.4], "bonds_at_the_saddle": "C–H 1.31 Å", "log10_prefactor": 13.4}, {"step": "Mo(CH2CHCH2)3(CH2CHCH)* → Mo(CH2CHCH2)3* + CH2CHCH*", "note": "Its top isn't a converged saddle, but is held where a learned potential's was.", "rev-vdW-DF2": [-0.34, 1.57, -2.0, 0.9, 3.0], "r²SCAN+rVV10": [-0.36, 1.68, -3.2, 0.0, 2.2], "optB88-vdW": [-0.35, 1.44, -0.6, 2.1, 4.0], "RPBE": [-0.66, 1.12, 2.8, 4.9, 6.4], "log10_prefactor": 14.7}, {"step": "Mo(CH2CHCH2)3* → Mo(CH2CHCH2)2* + CH2CHCH2*", "rev-vdW-DF2": [-1.26, 0.07, 12.2, 12.3, 12.4], "r²SCAN+rVV10": [-1.43, 0.07, 12.2, 12.3, 12.4], "optB88-vdW": [-1.13, 0.08, 12.1, 12.2, 12.3], "RPBE": [-1.07, 0.09, 12.0, 12.1, 12.2], "bonds_at_the_saddle": "Mo–C 2.65 Å", "log10_prefactor": 12.9}, {"step": "Mo(CH2CHCH2)2* → Mo(CH2CHCH2)(CH2CHCH)* + H*", "rev-vdW-DF2": [-0.03, 0.62, 7.9, 8.9, 9.6], "r²SCAN+rVV10": [-0.04, 0.68, 7.3, 8.4, 9.1], "optB88-vdW": [-0.09, 0.65, 7.6, 8.7, 9.4], "RPBE": [-0.26, 0.66, 7.5, 8.6, 9.3], "bonds_at_the_saddle": "C–H 1.68 Å", "log10_prefactor": 14.3}, {"step": "Mo(CH2CHCH2)(CH2CHCH)* → Mo(CH2CHCH2)* + CH2CHCH*", "rev-vdW-DF2": [-0.05, 0.9, 3.7, 5.3, 6.4], "r²SCAN+rVV10": [-0.03, 0.95, 3.2, 4.9, 6.1], "optB88-vdW": [-0.02, 0.9, 3.7, 5.3, 6.4], "RPBE": [0.09, 1.02, 2.5, 4.3, 5.6], "bonds_at_the_saddle": "Mo–C 3.18 Å", "log10_prefactor": 13.2}, {"step": "CH2CHCH2* → CH2CHCH* + H*", "times": "2", "rev-vdW-DF2": [-0.37, 0.53, 9.2, 10.0, 10.6], "r²SCAN+rVV10": [-0.41, 0.58, 8.7, 9.6, 10.3], "optB88-vdW": [-0.37, 0.54, 9.1, 9.9, 10.5], "RPBE": [-0.35, 0.57, 8.9, 9.7, 10.4], "bonds_at_the_saddle": "C–H 1.76 Å", "log10_prefactor": 14.7}, {"step": "CH2CHCH* → CHCHCH* + H*", "times": "4", "rev-vdW-DF2": [-0.43, 0.39, 10.3, 10.8, 11.2], "r²SCAN+rVV10": [-0.51, 0.4, 10.2, 10.7, 11.1], "optB88-vdW": [-0.37, 0.41, 10.0, 10.6, 11.0], "RPBE": [-0.35, 0.4, 10.1, 10.7, 11.1], "bonds_at_the_saddle": "C–H 1.53 Å", "log10_prefactor": 14.2}, {"step": "CHCHCH* → C2H2* + CH*", "times": "4", "rev-vdW-DF2": [-1.16, 0.17, 11.2, 11.5, 11.7], "r²SCAN+rVV10": [-1.32, 0.15, 11.5, 11.8, 11.9], "optB88-vdW": [-1.18, 0.18, 11.1, 11.5, 11.7], "RPBE": [-1.22, 0.16, 11.4, 11.6, 11.9], "bonds_at_the_saddle": "C–C 1.84 Å", "log10_prefactor": 13.1}, {"step": "C2H2* → CHC* + H*", "times": "4", "rev-vdW-DF2": [-0.03, 1.07, 3.5, 5.3, 6.5], "r²SCAN+rVV10": [-0.08, 1.12, 3.0, 4.8, 6.1], "optB88-vdW": [-0.01, 1.1, 3.2, 5.0, 6.3], "RPBE": [0.01, 1.12, 3.0, 4.9, 6.2], "bonds_at_the_saddle": "C–H 1.69 Å", "log10_prefactor": 14.7}, {"step": "CHC* → C2* + H*", "times": "4", "rev-vdW-DF2": [-0.15, 1.0, 3.8, 5.5, 6.6], "r²SCAN+rVV10": [-0.21, 1.02, 3.6, 5.3, 6.5], "optB88-vdW": [-0.14, 1.05, 3.3, 5.1, 6.3], "RPBE": [-0.1, 1.05, 3.3, 5.0, 6.3], "bonds_at_the_saddle": "C–H 1.39 Å", "log10_prefactor": 14.3}, {"step": "CH* → C* + H*", "times": "4", "rev-vdW-DF2": [-0.01, 1.11, 2.3, 4.2, 5.5], "r²SCAN+rVV10": [-0.03, 1.18, 1.5, 3.5, 4.9], "optB88-vdW": [0.04, 1.17, 1.6, 3.6, 5.0], "RPBE": [0.16, 1.24, 0.9, 3.0, 4.5], "bonds_at_the_saddle": "C–H 1.53 Å", "log10_prefactor": 13.9}, {"step": "2 H* → H2*, with no saddle by assumption", "times": "10", "note": "Many starts of H2* fell apart as they relaxed on the learned potential PET-MAD, so the simulation lets it split and rejoin with no saddle, beside any path that has one. DFT didn't test that.", "reaction_energy_eV": {"rev-vdW-DF2": 1.01, "r²SCAN+rVV10": 1.13, "optB88-vdW": 0.99, "RPBE": 0.95}}, {"step": "H2* → H2(g)", "times": "10", "rev-vdW-DF2": [0.4, 0.4, 10.5, 11.1, 11.6], "r²SCAN+rVV10": [0.49, 0.49, 9.5, 10.3, 10.9], "optB88-vdW": [0.35, 0.35, 11.0, 11.6, 11.9], "RPBE": [0.21, 0.21, 12.6, 12.8, 13.0], "log10_prefactor": 14.7}, {"step": "MoO(CH2CHCH2)* → MoO* + CH2CHCH2*", "note": "Its lowest proposed path had no saddle. Any further barrier is the height of a pose on that path over the lowest one.", "rev-vdW-DF2": [0.42, 1.17, -0.1, 2.1, 3.6], "r²SCAN+rVV10": [0.42, 1.26, -1.0, 1.3, 3.0], "optB88-vdW": [0.45, 1.18, -0.2, 2.0, 3.5], "RPBE": [0.53, 1.29, -1.3, 1.1, 2.8], "log10_prefactor": 12.4}, {"step": "MoO* → Mo(s) + O*, as at a kink, with no saddle by assumption", "reaction_energy_eV": {"rev-vdW-DF2": -1.58, "r²SCAN+rVV10": -1.63, "optB88-vdW": -1.51, "RPBE": -1.52}}, {"step": "Mo(CH2CHCH2)* + O* → MoO(CH2CHCH2)*", "rev-vdW-DF2": [-0.08, 0.78, 4.7, 6.2, 7.3], "r²SCAN+rVV10": [-0.11, 0.81, 4.4, 6.0, 7.1], "optB88-vdW": [-0.12, 0.72, 5.4, 6.8, 7.8], "RPBE": [-0.2, 0.62, 6.5, 7.7, 8.6], "bonds_at_the_saddle": "Mo–O 2.81 Å", "log10_prefactor": 13.1}]}, {"dose": "O2", "sum": "6 O2(g) + 4 C2* + 4 C* → 12 CO(g)", "steps": [{"step": "O2(g) → O2*", "times": "6", "rev-vdW-DF2": [-1.65, 0.0, 5.2, 5.1, 5.1], "r²SCAN+rVV10": [-1.42, 0.0, 5.2, 5.1, 5.1], "optB88-vdW": [-1.7, 0.0, 5.2, 5.1, 5.1], "RPBE": [-1.24, 0.0, 5.2, 5.1, 5.1]}, {"step": "O2* → 2 O*, with no saddle by assumption", "times": "6", "note": "Many starts of O2* fell apart as they relaxed on the learned potential PET-MAD, so the simulation lets it split and rejoin with no saddle, beside any path that has one. DFT didn't test that.", "reaction_energy_eV": {"rev-vdW-DF2": -6.85, "r²SCAN+rVV10": -7.38, "optB88-vdW": -6.89, "RPBE": -6.29}}, {"step": "C2* + O* → CCO*", "times": "4", "rev-vdW-DF2": [2.17, 2.7, -15.2, -10.2, -6.7], "r²SCAN+rVV10": [2.36, 2.87, -17.0, -11.7, -8.0], "optB88-vdW": [2.22, 2.74, -15.7, -10.6, -7.0], "RPBE": [1.98, 2.7, -15.2, -10.2, -6.7], "bonds_at_the_saddle": "C–O 1.58 Å", "log10_prefactor": 13.5}, {"step": "CCO* → CO* + C*", "times": "4", "rev-vdW-DF2": [-0.3, 0.84, 4.9, 6.4, 7.5], "r²SCAN+rVV10": [-0.37, 0.89, 4.4, 6.1, 7.2], "optB88-vdW": [-0.3, 0.79, 5.4, 6.9, 7.9], "RPBE": [-0.23, 0.64, 7.0, 8.2, 9.1], "bonds_at_the_saddle": "C–C 1.78 Å", "log10_prefactor": 13.9}, {"step": "C* + O* → CO*", "times": "8", "rev-vdW-DF2": [1.73, 2.56, -13.8, -9.0, -5.7], "r²SCAN+rVV10": [1.88, 2.79, -16.1, -11.0, -7.4], "optB88-vdW": [1.71, 2.54, -13.5, -8.8, -5.5], "RPBE": [1.4, 2.42, -12.3, -7.8, -4.7], "bonds_at_the_saddle": "C–O 1.88 Å", "log10_prefactor": 13.5}, {"step": "CO* → CO(g)", "times": "12", "rev-vdW-DF2": [1.97, 1.97, -4.7, -1.1, 1.4], "r²SCAN+rVV10": [2.17, 2.17, -6.7, -2.8, -0.1], "optB88-vdW": [1.91, 1.91, -4.0, -0.5, 1.8], "RPBE": [1.45, 1.45, 0.9, 3.5, 5.3], "log10_prefactor": 16.2}]}]}, "competing_reactions": {"fastest_steps_of_each_reactant_and_ligand": {"Mo(CH2CHCH2)4*": [{"step": "Mo(CH2CHCH2)4* → Mo(CH2CHCH2)3(CH2CHCH)* + H*", "values": "as above"}, {"step": "Mo(CH2CHCH2)4* → Mo(CH2CHCH2)3* + CH2CHCH2*", "rev-vdW-DF2": [-4.38, 0.66, 5.3, 6.6, 7.6], "r²SCAN+rVV10": [-4.62, 0.64, 5.5, 6.8, 7.8], "optB88-vdW": [-4.08, 0.55, 6.5, 7.6, 8.4], "RPBE": [-3.48, 0.44, 7.7, 8.6, 9.3], "bonds_at_the_saddle": "Mo–C 2.67 Å", "log10_prefactor": 12.5}, {"step": "Mo(CH2CHCH2)4* + O* → Mo(CH2CHCH2)3(CH2CHCH)* + OH*", "rev-vdW-DF2": [-3.3, 1.22, -0.8, 1.5, 3.0], "r²SCAN+rVV10": [-3.5, 1.38, -2.5, 0.0, 1.8], "optB88-vdW": [-2.99, 1.28, -1.4, 0.9, 2.6], "RPBE": [-2.06, 1.51, -3.8, -1.1, 0.9], "bonds_at_the_saddle": "C–H 1.53 Å, H–O 1.24 Å", "log10_prefactor": 12.2}, {"step": "Mo(CH2CHCH2)4* → Mo(CH2CHCH2)4(g)", "rev-vdW-DF2": [2.42, 2.42, -12.2, -7.2, -3.6], "r²SCAN+rVV10": [2.95, 2.95, -17.9, -11.8, -7.6], "optB88-vdW": [2.16, 2.16, -9.5, -4.9, -1.7], "RPBE": [0.26, 0.26, 10.7, 11.8, 12.5], "log10_prefactor": 14.1}], "O2*": [{"step": "O2* → 2 O*", "rev-vdW-DF2": [-6.85, 0.08, 11.6, 11.7, 11.8], "r²SCAN+rVV10": [-7.38, 0.05, 11.9, 12.0, 12.1], "optB88-vdW": [-6.89, 0.08, 11.6, 11.8, 11.9], "RPBE": [-6.29, 0.14, 11.0, 11.2, 11.4], "bonds_at_the_saddle": "O–O 1.30 Å", "log10_prefactor": 12.4}, {"step": "O2* → O2(g)", "rev-vdW-DF2": [1.65, 1.65, -1.2, 1.7, 3.7], "r²SCAN+rVV10": [1.42, 1.42, 1.2, 3.7, 5.4], "optB88-vdW": [1.7, 1.7, -1.8, 1.2, 3.3], "RPBE": [1.24, 1.24, 3.1, 5.3, 6.8], "log10_prefactor": 16.2}], "CH3OH*": [{"step": "CH3OH* → CH3O* + H*", "rev-vdW-DF2": [-1.57, 0.25, 11.6, 11.7, 11.9], "r²SCAN+rVV10": [-1.69, 0.25, 11.5, 11.7, 11.8], "optB88-vdW": [-1.58, 0.28, 11.2, 11.4, 11.6], "RPBE": [-1.29, 0.41, 9.8, 10.3, 10.6], "bonds_at_the_saddle": "O–H 1.18 Å", "log10_prefactor": 13.9}, {"step": "CH3OH* → CH3OH(g)", "rev-vdW-DF2": [0.84, 0.84, 7.7, 9.1, 10.0], "r²SCAN+rVV10": [0.96, 0.96, 6.4, 8.0, 9.1], "optB88-vdW": [0.87, 0.87, 7.4, 8.8, 9.8], "RPBE": [0.27, 0.27, 13.0, 13.1, 13.1], "log10_prefactor": 16.5}, {"step": "CH3OH* → CH2OH* + H*", "rev-vdW-DF2": [-0.56, 0.69, 6.2, 7.2, 7.9], "r²SCAN+rVV10": [-0.66, 0.72, 6.0, 7.0, 7.7], "optB88-vdW": [-0.47, 0.78, 5.3, 6.4, 7.3], "RPBE": [-0.26, 0.91, 3.9, 5.3, 6.3], "bonds_at_the_saddle": "C–H 1.48 Å", "log10_prefactor": 13.3}], "CH2CHCH2*": [{"step": "CH2CHCH2* → CH2CHCH* + H*", "values": "as above"}, {"step": "CH2CHCH2* + O* → CH2CHCH* + OH*", "rev-vdW-DF2": [0.74, 1.36, -0.3, 2.0, 3.7], "r²SCAN+rVV10": [0.76, 1.41, -0.9, 1.5, 3.3], "optB88-vdW": [0.75, 1.43, -1.1, 1.4, 3.2], "RPBE": [0.76, 1.41, -0.9, 1.6, 3.3], "bonds_at_the_saddle": "C–H 1.55 Å, H–O 1.22 Å", "log10_prefactor": 14.0}]}, "the_precursor_alone": {"about": "One dose and purge of the precursor on the clean face at 400 °C, in rev-vdW-DF2's simulation.", "gases_given_off_less_taken_up_per_nm2": {"H2(g)": 12, "Mo(CH2CHCH2)4(g)": -1.2}, "left_on_each_nm2": {"C2*": 6.6, "C*": 0.89}, "one_of_its_routes": "Mo(CH2CHCH2)4(g) → Mo(s) + 10 H2(g) + 6 C2*", "steps": [{"step": "Mo(CH2CHCH2)4(g) → Mo(CH2CHCH2)4*", "values": "as above"}, {"step": "Mo(CH2CHCH2)4* → Mo(CH2CHCH2)3(CH2CHCH)* + H*", "values": "as above"}, {"step": "Mo(CH2CHCH2)3(CH2CHCH)* → Mo(CH2CHCH2)3* + CH2CHCH*", "values": "as above"}, {"step": "Mo(CH2CHCH2)3* → Mo(CH2CHCH2)2* + CH2CHCH2*", "values": "as above"}, {"step": "Mo(CH2CHCH2)2* → Mo(CH2CHCH2)(CH2CHCH)* + H*", "values": "as above"}, {"step": "Mo(CH2CHCH2)(CH2CHCH)* → Mo(CH2CHCH2)* + CH2CHCH*", "values": "as above"}, {"step": "Mo(CH2CHCH2)* → Mo* + CH2CHCH2*", "rev-vdW-DF2": [-0.13, 0.54, 6.8, 7.8, 8.5], "r²SCAN+rVV10": [-0.14, 0.53, 6.8, 7.8, 8.5], "optB88-vdW": [-0.15, 0.51, 7.0, 8.0, 8.6], "RPBE": [-0.2, 0.51, 7.0, 8.0, 8.6], "bonds_at_the_saddle": "Mo–C 3.01 Å", "log10_prefactor": 12.5}, {"step": "CH2CHCH2* → CH2CHCH* + H*", "times": "2", "values": "as above"}, {"step": "CH2CHCH* → CHCHCH* + H*", "times": "4", "values": "as above"}, {"step": "CHCHCH* → C2H2* + CH*", "times": "4", "values": "as above"}, {"step": "C2H2* → CHC* + H*", "times": "4", "values": "as above"}, {"step": "CHC* → C2* + H*", "times": "4", "values": "as above"}, {"step": "CH* → C* + H*", "times": "4", "values": "as above"}, {"step": "2 C* → C2*", "times": "2", "rev-vdW-DF2": [-0.13, 1.65, -4.3, -1.3, 0.9], "r²SCAN+rVV10": [-0.1, 1.72, -5.0, -1.9, 0.4], "optB88-vdW": [-0.21, 1.57, -3.5, -0.6, 1.4], "RPBE": [-0.35, 1.39, -1.5, 1.1, 2.8], "bonds_at_the_saddle": "C–C 2.06 Å", "log10_prefactor": 13.2}, {"step": "2 H* → H2*, with no saddle by assumption", "times": "10", "values": "as above"}, {"step": "H2* → H2(g)", "times": "10", "values": "as above"}, {"step": "Mo* → Mo(s)", "reaction_energy_eV": {"rev-vdW-DF2": -1.12, "r²SCAN+rVV10": -1.18, "optB88-vdW": -1.03, "RPBE": -0.99}}]}, "by_thermodynamics": {"about": "Each reactant's most favourable overall reaction by itself or with the film, whatever its rate, among the calculated solids and this network's gases, by rev-vdW-DF2's free energy at 300 °C.", "Mo(CH2CHCH2)4": {"reaction": "23 Mo(s) + Mo(CH2CHCH2)4(g) → 12 Mo2C(s) + 10 H2(g)", "electronic energy, and free energy at 200, 300 and 400 °C with each gas at 1 bar, in eV": {"rev-vdW-DF2": [-7.78, -15.34, -16.41, -17.52], "r²SCAN+rVV10": [-6.24, -13.8, -14.87, -15.99], "optB88-vdW": [-7.06, -14.62, -15.69, -16.8], "RPBE": [-4.87, -12.42, -13.49, -14.61]}, "agreement": "The functionals agree on the sign at 300 °C, where they differ by up to 2.92 eV, or 19% of its mean size."}, "O2": {"reaction": "Mo(s) + O2(g) → MoO2(s)", "electronic energy, and free energy at 200, 300 and 400 °C with each gas at 1 bar, in eV": {"rev-vdW-DF2": [-6.27, -5.32, -5.13, -4.94], "r²SCAN+rVV10": [-6.48, -5.53, -5.34, -5.15], "optB88-vdW": [-6.56, -5.61, -5.42, -5.23], "RPBE": [-5.19, -4.23, -4.04, -3.86]}, "agreement": "The functionals agree on the sign at 300 °C, where they differ by up to 1.38 eV, or 28% of its mean size."}, "CH3OH": {"reaction": "5/2 Mo(s) + CH3OH(g) → Mo2C(s) + 1/2 MoO2(s) + 2 H2(g)", "electronic energy, and free energy at 200, 300 and 400 °C with each gas at 1 bar, in eV": {"rev-vdW-DF2": [-1.41, -2.13, -2.19, -2.26], "r²SCAN+rVV10": [-1.32, -2.03, -2.09, -2.16], "optB88-vdW": [-1.53, -2.25, -2.31, -2.38], "RPBE": [-0.63, -1.35, -1.41, -1.48]}, "agreement": "The functionals agree on the sign at 300 °C, where they differ by up to 0.90 eV, or 45% of its mean size."}}, "decomposition_in_the_gas": {"method": "Single points in Gaussian bases in our DFT code, on PBE0-D3(BJ) structures, for the single steps that a search with the learned potential OrbMol-v2 found likeliest. Saddles have transition-state theory's rates, and bonds that break without one a ceiling, from rejoining at every collision. The rates are for 10 Pa of the vapour in 100 Pa of N2, and are forward ones alone, so less is lost where the products rejoin. Surfaces, chains and routes of several steps aren't counted, and can be far faster. Against 5 measured rates of silanes' and aluminium alkyls' eliminations at high pressure, the rates were off by a mean factor of 18.1 in ωB97M-V, 19.8 in PBE0-D3(BJ) and 86.0 in r²SCAN-D4. As free-energy barriers, in ωB97M-V, 8 differences between them of over 0.2 eV (0.68 on average) were 29% off, and 100% had the right sign. So ωB97M-V missed our pass mark (tenfold, with differences under 50% off and 85% right in sign). No transition metal's rate was checked, nor the slowing at low pressure. These rates aren't in the simulation.", "Mo(CH2CHCH2)4": {"fastest_at_400_°C": "Mo(CH2CHCH2)4 → Mo(CH2CHCH2)3 + CH2CHCH2", "doubts": ["Some of these results are doubtful; see the notes after them."], "log10 of a ceiling on the calculated channels' forward rate per second at 200, 300 and 400 °C": {"ωB97M-V": [0.5, 4.2, 6.1], "PBE0-D3(BJ)": [1.8, 5.1, 6.3], "r²SCAN-D4": [3.1, 5.7, 6.5], "ωB97M(2)": [-4.4, 0.2, 3.4], "CCSD(T)": [-3.0, 1.3, 4.3]}, "notes_on_the_results": {"doubts": ["ωB97M-V's energy of Mo(CH2CHCH2)4 → Mo(CH2CHCH2)3 + CH2CHCH2 is 32 kJ/mol below CCSD(T)'s 255 (both electronic), so the main value is unsure.", "The energy of Mo(CH2CHCH2)4 → Mo(CH2CHCH2)3 + CH2CHCH2 by ωB97M(2) lies 44 kJ/mol outside the other functionals' 199 to 223 (all electronic). Either side may be wrong."]}}, "O2": {"fastest_at_400_°C": "O2 → 2 O", "log10 of a ceiling on the calculated channels' forward rate per second at 200, 300 and 400 °C": {"ωB97M-V": [-48.3, -38.7, -32.0], "PBE0-D3(BJ)": [-49.1, -39.4, -32.5], "r²SCAN-D4": [-51.4, -41.2, -34.1], "ωB97M(2)": [-47.9, -38.4, -31.7], "CCSD(T)": [-45.8, -36.6, -30.2]}}, "CH3OH": {"fastest_at_400_°C": "CH3OH → CH3 + OH", "log10 of a ceiling on the calculated channels' forward rate per second at 200, 300 and 400 °C": {"ωB97M-V": [-27.2, -20.1, -15.0], "PBE0-D3(BJ)": [-26.3, -19.3, -14.4], "r²SCAN-D4": [-24.5, -17.9, -13.2], "ωB97M(2)": [-27.5, -20.3, -15.2], "CCSD(T)": [-26.8, -19.7, -14.8]}}}}, "simulated_growth": {"about": "Simulated every 25 °C. Growth is the metal's atoms a nm² in the last cycle, and counts from 0.15. It's unlimited, as in chemical vapour deposition, if it's over 30 or if a dose of the precursor by itself still deposits over a quarter as much after 200 to 1,900 s of it, on the shared steps, which lack any traps or routes that this cycle's add. That deposit may then still be changing, by tenfold or more. What one reactant deposits otherwise is named at about that share, and etching is a net loss of the metal. Such rates assume an endless supply of gas. Self-limited growth needn't be saturated, since the cycle may clear the residues that stop a reactant by itself. A window is where growth is self-limited, the metal's share of the deposit is within 9 at.% of the film's, the precursor doesn't go on depositing with its residues, and no foreign solid is named. One is named only if it's favoured at the end of every dose (in unlimited growth, of the precursor's), among the elements and the incomplete set of compounds, nearly all binary, that were calculated. The face also has to hold over one atom a nm² of each of its foreign elements, even if only in whole ligands, so a solid may be favoured within a window too. Of several, the one that gains most for each of its atoms is named, though another may be more stable. Where the cycles swing, and no solid passes that test in all of them, one that passes it in over half of them is named. All four functionals put every checked deposition from a halide, a carbonyl or RuO4 too far uphill, by about half of its enthalpy's mean size, so a lack of growth, or etching, may be false even where they agree.", "doubt": "As the precursor lands, a ligand already lets go of much of its hold on the metal, so its binding includes that, and its first barriers aren't those of the whole molecule. Whether a search finds such a form is partly chance, and can make similar precursors' binding differ by over 2 eV. The precursor's carbon has no sink in the model's main runs, so any that stays shuts the face, and limits the growth by assumption. A lack of deposition by the precursor alone, or a window's upper end, is therefore no sign that it's stable. In the other limit, if its carbon can also become graphite with no barrier, which may be too easy, the precursor alone first goes on depositing at 225 °C in rev-vdW-DF2. Only bare C atoms and chains become graphite, so any other fragments can jam the face, and delay that by over 100 K. Near or below the simulated amounts of O*, DFT's layers rebuild the face or react, so their saturation is unsure, and a real face may go on reacting.", "rev-vdW-DF2": {"outcomes": {"50 to 150 °C": "no growth of Mo, with solid MoO2 favoured", "175 °C": "no growth of Mo", "200 to 225 °C": "no growth of Mo, with solid MoO2 favoured", "250 to 425 °C": "no growth of Mo", "450 to 650 °C": "self-limited growth"}, "°C": [100, 150, 200, 250, 300, 350, 400], "Mo in a cycle": [0, 0, 0, 0.02, 0.086, 0.12, 0.13], "Mo from the precursor alone, with no sink for its carbon": [0, 0, 0, 0, 0, 0, 0], "Mo from the precursor alone, if its residues can form solids, and its carbon graphite, with no barrier": [0, 0, 0.084, 1.9, 22, 280, 2600], "still_changing_in_the_last_cycle": "250 to 275 °C", "C left in broken ligands by its first dose": [3.5, 3.6, 4.3, 13, 14, 14, 14], "at_400_°C_where_the_cycles_give_no_growth": {"left_on_each_nm2": {"O*": 14, "C2*": 5.5, "C*": 1.6}}}, "r²SCAN+rVV10": {"outcomes": {"50 to 225 °C": "no growth of Mo, with solid MoO2 favoured", "250 to 525 °C": "no growth of Mo", "550 to 650 °C": "self-limited growth"}, "°C": [100, 150, 200, 250, 300, 350, 400], "Mo in a cycle": [0, 0, 0, 0, 0.013, 0.046, 0.068], "Mo from the precursor alone, with no sink for its carbon": [0, 0, 0.027, 0, 0, 0, 0], "Mo from the precursor alone, if its residues can form solids, and its carbon graphite, with no barrier": [0, 0, 0.06, 0.4, 4.0, 46, 490], "still_changing_in_the_last_cycle": "275 to 300 °C", "C left in broken ligands by its first dose": [3.8, 4.1, 4.9, 7.4, 14, 14, 14], "at_400_°C_where_the_cycles_give_no_growth": {"left_on_each_nm2": {"O*": 14, "C2*": 6.3, "C*": 0.79}, "most_limiting_step": "CO* → CO(g), in the dose and purge of CH3OH. Its barrier on the bare face is 2.17 eV. Made ten times faster both ways, it raises the growth a few cycles later from 0.068 to 0.12, the most of 37 tried that pile up no residue. Over the last 20 of 200 more cycles the mean growth is 0.12 with that haste, and 0.068 without."}}, "optB88-vdW": {"outcomes": {"50 to 200 °C": "no growth of Mo, with solid MoO2 favoured", "225 to 400 °C": "no growth of Mo", "425 to 650 °C": "self-limited growth"}, "°C": [100, 150, 200, 250, 300, 350, 400], "Mo in a cycle": [0, 0, 0, 0.049, 0.093, 0.14, 0.14], "Mo from the precursor alone, with no sink for its carbon": [0.0094, 0, 0, 0, 0, 0, 0], "Mo from the precursor alone, if its residues can form solids, and its carbon graphite, with no barrier": [0.022, 0.072, 1.7, 22, 380, 4200, 31000], "still_changing_in_the_last_cycle": "225 to 275 °C", "earlier_cycles_that_did_grow_where_the_last_doesn't,_if_ten_or_more": {"200 °C": 14, "225 °C": 78}, "where_the_layer_swings_from_cycle_to_cycle_so_that_the_last_ones'_mean_is_given": "75 °C", "C left in broken ligands by its first dose": [4.6, 5.9, 12, 13, 14, 14, 14], "at_400_°C_where_the_cycles_give_no_growth": {"left_on_each_nm2": {"O*": 14, "C2*": 5.2, "C*": 1.9}}}, "RPBE": {"outcomes": {"50 to 225 °C": "no growth of Mo, with solid Mo4O11 favoured", "250 °C": "no growth of Mo", "275 to 650 °C": "self-limited growth"}, "°C": [100, 150, 200, 250, 300, 350, 400], "Mo in a cycle": [0, 0, 0, 0.051, 0.54, 0.63, 0.62], "Mo from the precursor alone, with no sink for its carbon": [0, 0, 0, 0, 0, 0, 0], "Mo from the precursor alone, if its residues can form solids, and its carbon graphite, with no barrier": [0.081, 0.13, 0.21, 0.32, 0.45, 0.63, 0.85], "C left in broken ligands by its first dose": [7.8, 7.1, 7.8, 9.0, 11, 11, 11], "at_250_°C_where_the_cycles_give_no_growth": {"left_on_each_nm2": {"O*": 14, "MoO(CH2CHCH2)*": 2.7, "C*": 0.06}, "most_limiting_step": "Mo(CH2CHCH2)* → Mo* + CH2CHCH2*, in the dose and purge of CH3OH. Its barrier on the bare face is 0.51 eV. Made ten times faster both ways, it raises the growth a few cycles later from 0.051 to 0.34, the most of 30 tried that pile up no residue. Over the last 20 of 200 more cycles the mean growth is 0.34 with that haste, and 0.051 without. It makes a bare adatom, which real growth may not need."}}, "rev-vdW-DF2, if every adsorbate crowds every other": {"50 °C": "no growth of Mo", "75 to 200 °C": "no growth of Mo, with solid C favoured", "225 to 650 °C": "no growth of Mo, with solid MoO2 favoured"}}, "one_simulated_cycle": {"about": "Cycle 3 of rev-vdW-DF2's simulation at 450 °C, on each nm². Only the largest amounts are given.", "doses": [{"dose": "Mo(CH2CHCH2)4", "gases_given_off_less_taken_up": {"H2(g)": 1.6, "CO(g)": 0.23, "Mo(CH2CHCH2)4(g)": -0.16}, "left_after_its_purge": {"O*": 14, "C2*": 6.3, "C*": 1.3}}, {"dose": "O2", "gases_given_off_less_taken_up": {"O2(g)": -14, "CO2(g)": 14, "CO(g)": 0.43}, "left_after_its_purge": {"O*": 15}}, {"dose": "CH3OH", "gases_given_off_less_taken_up": {"H2(g)": 4600, "CH3OH(g)": -2300, "CO(g)": 2300, "CO2(g)": 14, "HCHO(g)": 0.1}, "left_after_its_purge": {"O*": 14, "C2*": 5.2, "C*": 1.9}}]}, "simulated_window_up_to_400_°C": {"rev-vdW-DF2": "none", "r²SCAN+rVV10": "none", "optB88-vdW": "none", "RPBE": "275 to 400 °C", "agreement": "The functionals disagree on whether there is one.", "rev-vdW-DF2, if every adsorbate crowds every other": "none", "rev-vdW-DF2, if the steps whose tops weren't found have no barrier": "none", "what the precursor's own deposition leaves of each window if its carbon can also become graphite with no barrier": {"RPBE": "none"}, "solids_within_a_cycle": "At 450 °C rev-vdW-DF2 favours solid C after Mo(CH2CHCH2)4, by 0.47 eV an atom; and MoO2 after O2, by 1.47 eV an atom; and MoC after CH3OH, by 0.33 eV an atom. The model keeps such atoms on top, for another dose to remove, so a real film may be less pure, or that solid."}}